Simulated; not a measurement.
{"formula": "Sr4YTi5O15", "space_group": "C2/m", "property": "Bader charges", "method": {"name": "r²SCAN+U (U = 1.4 eV on Ti), with Bader's analysis of the density", "program": "our DFT code", "known_error": "In our tests on over 100 crystals, our DFT code's and VASP's mean charges of an element differed by 0.01 e in the median, and by about 0.3 e at most, in perchlorates, where our DFT code's match a calculation with all the electrons."}, "notes": ["A Bader charge is not an oxidation state: in a salt it's usually smaller, and in an alloy it also counts how the atoms share the space.", "Our own script averages the atoms' charges, and gives any maximum of the density on a bond between two like atoms of a non-metal or metalloid to those atoms.", "Electrons between the atoms, as in an electride, count as an atom's unless the density has a maximum there.", "The remaining notes are on the crystal's structure and ground state.", "r²SCAN+U can choose the wrong magnetic order, or give one to a crystal that really has none."], "caution": "The crystal's structure or ground state is in some doubt; see the notes after the results.", "structure": {"cell": {"a": 16.529, "b": 5.524, "c": 6.758, "beta": 105.64}, "sites": [["Sr", "4i", 0.1986, 0, 0.8002], ["Sr", "4i", 0.3998, 0, 0.6012], ["Y", "2a", 0, 0, 0], ["Ti", "2c", 0, 0, 0.5], ["Ti", "4i", 0.1997, 0, 0.3025], ["Ti", "4i", 0.4006, 0, 0.0978], ["O", "2b", 0, 0.5, 0], ["O", "4f", 0.25, 0.25, 0.5], ["O", "4i", 0.1002, 0, 0.4051], ["O", "4i", 0.2985, 0, 0.1909], ["O", "8j", 0.0467, 0.2447, 0.7093], ["O", "8j", 0.1423, 0.2426, 0.1005]], "relaxed_in": "r²SCAN+U (U = 1.4 eV on Ti)", "starting_structure": "a guess, made by putting other elements into another crystal's structure, and relaxing or resizing it with learned potentials"}, "values": {"mean_charges_e": {"Sr": 1.63, "Y": 2.29, "Ti": 2.32, "O": -1.36}, "mean_basin_volumes_Å3": {"Sr": 15.6, "Y": 13.4, "Ti": 6.7, "O": 12.5}}, "ground_state": {"method": "r²SCAN+U", "program": "our DFT code", "energy_above_hull_meV_per_atom": 39, "magnetic_order": "ferromagnetic", "kind_of_order_is_decided_in_this_method": false}, "notes_on_the_results": {"notes": ["The remaining notes are on the crystal's structure and ground state.", "The magnetic order is undecided, since the lowest states are too close to rank with confidence.", "The ground state's Fermi level lies about 0.5 eV above a gap of about 2.5 eV, with 1 electron between them for every 25 atoms. A functional without exact exchange, or a high symmetry, can spread out a carrier that the real crystal traps.", "The crystal comes out as a metal with its U, which suits insulators: a U favours moments, and an order of charges or orbitals that would open a gap can be missed."]}, "run_times": {"this_property": ["Our DFT code, r²SCAN+U single point with Bader charges (25 atoms, 324 k-points, spin-polarised): 1.8 min on 16 vCPUs (AMD EPYC)."]}}